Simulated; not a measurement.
{"formula": "ScMo13P9", "space_group": "P-6m2", "property": "optical response and colour of a metal", "method": {"name": "r²SCAN", "program": "dft", "known_error": "In our tests on 21 metals, its reflectance near 633 nm missed the measured one by 4 percentage points in the median, but by 19 to 28 in copper, TiN and AuAl₂, and in an earlier test by 38 in VN."}, "notes": ["The spectrum is that of independent particles, without local fields or spin–orbit coupling. The free electrons' damping isn't calculated, but taken as 0.1 eV. The transitions between bands are smeared by 0.1 eV, and their lifetimes, which would smooth peaks and dips, are left out.", "A reflectance is a flat surface's at normal incidence, and the colour is that of its mirror reflection in daylight. They and ε are means over polarisations. The film is free-standing and has that mean ε, and the sunlight is AM1.5G. The sphere is far smaller than the wavelength, and a value for a range is a mean over photon energy.", "The lowest plasmon is taken as the first energy at which ε₁ rises through zero with an ε₂ under 2, or under 5 if that zero is sharp. The strongest peak of energy loss can lie far higher. Over 8 eV ε₁ often grazes zero, so the plasmon can be many eV wide, and another zero could have counted. Its energy hasn't been tested against measurement."], "values": {"unscreened_plasma_energy_of_free_electrons_eV": 2.45, "least_unscreened_plasma_energy_over_polarisations_eV": 2.0, "polarisation_of_plasmon_and_onset": "along c", "lowest_plasmon_eV": 22.44, "interband_onset_eV": null, "reflectance_percent": {"450 nm": 54, "550 nm": 55, "633 nm": 55, "650 nm": 56}, "permittivity_at_633_nm": {"ε1": 3.7, "ε2": 25}, "interband_ε2": {"0.5 eV": 100, "0.75 eV": 53, "1 eV": 49, "1.25 eV": 44, "1.5 eV": 34, "2 eV": 25, "3 eV": 17, "5 eV": 12}, "colour_CIELAB": {"L*": 79, "a*": 0, "b*": 1, "C*": 1}, "sunlight_absorbed_by_an_opaque_piece_percent": 40, "daylight_through_a_10_nm_film_percent": 18, "width_of_hyperbolic_range_eV": 0.0, "absorption_of_a_small_sphere_in_water_um2_per_um3": {"400 to 700 nm": 12, "700 to 1350 nm": 3.9}, "mean_interband_ε2_from_800_to_2500_nm": 51}, "structure": {"cell": {"a": 10.816, "c": 3.284}, "sites": [["Sc", "1a", 0, 0, 0], ["Mo", "1c", "1/3", "2/3", 0], ["Mo", "3k", 0.5738, 0.4262, 0.5], ["Mo", "3k", 0.8604, 0.1396, 0.5], ["Mo", "6l", 0.0544, 0.3842, 0], ["P", "3j", 0.7687, 0.2313, 0], ["P", "3k", 0.1236, 0.8764, 0.5], ["P", "3k", 0.43, 0.57, 0.5]], "relaxed_in": "r²SCAN", "starting_structure": "a guess, made by putting other elements into another crystal's structure, and relaxing or resizing it with learned potentials"}, "ground_state": {"method": "r²SCAN", "program": "dft", "energy_above_hull_meV_per_atom": 20, "magnetic_order": "none"}, "notes_on_the_results": {"notes": ["The free electrons' plasma energy is 2.45 eV (2.0 across c and 3.2 along c). The plasmon is given for light polarised along c, where the crystal conducts best. That polarisation's ε₁ first rises through zero at 0.84 eV, but with an ε₂ of 42 that is too damped to count as a plasmon. The lowest zero that is sharp, or has little loss, is the plasmon at 22.44 eV.", "For light polarised along c, the ε₂ of the transitions between bands is already over 1 at 0.3 eV, the lowest energy that is looked at, so no onset is given. A clear window, in which it stays under 1 just above the plasmon, is looked for only where the plasmon lies under 5 eV.", "The absorption of a small sphere of it in water has no strong, clear peak between 0.5 and 5 eV, but rises to 39 μm² per μm³ by 5 eV. The sphere's plasmon needs ε₁ near −3.5 and a small ε₂.", "From 4.67 eV to 5.44 eV, ε₁ is negative for one polarisation and positive for another, and that is the widest of several such stretches. But to count as hyperbolic it has to be larger in size than ε₂ in both, and no such range is 0.05 eV wide. Within that stretch it comes nearest at 4.80 eV, where ε is 1.9 + 11i across c and −1.4 + 14i along c."]}, "run_times": {"this_property": ["r²SCAN single point with independent-particle optics (23 atoms, 208 k-points, 294 bands, k·p interpolation between the k-points): 5.7 min on 4 vCPUs (Intel Xeon)."]}}